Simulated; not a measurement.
{"material": "amorphous SiO₂/largely crystalline HfO₂ with an oxide layer of 50% Ce and 50% In", "family": "dipole layers between amorphous silica and largely crystalline hafnia", "design": {"dopant": "Ce", "codopant": "In", "share": 50}, "added_cations_1e14_per_cm2": {"Ce": 3.63, "In": 3.63}, "method": "Learned potentials made this structure. NEP89 quenched the two films, and PET-MAD relaxed them, and then, with every mass set to 25 u, melted the middle of the stack at 5000 K, held it at 3200 K for 4.5 ps, cooled it to 1400 K in 9 ps and then to 100 K, and relaxed it. r²SCAN at 500 eV (PAW, Γ point, dipole correction) then relaxed it for up to 12 steps, towards 0.12 eV/Å. Atoms tagged 0 stayed where the potentials put them, and those tagged 2 moved as one body. The undoped stacks' and crystalline oxides' values were calculated beforehand in the DFT code, with the same PAW files. A threshold shift is the vacuum step of a blank, which is the same stack with a layer of HfO₂, less this stack's.", "check_against_measurements": "This method missed its check: for six elements, differences between mean shifts were 0.32 V off, where 0.25 was allowed and predicting no change gives 0.44. That supports a large change's direction, and not its size. The other quantities are unchecked. No measured shift was compared for Ce. No measured shift was compared for In.", "limits": "There is no silicon channel, gate metal or fixed charge, and the layer was put at the interface by hand. The potentials have no explicit long-range electrostatics. PET-MAD's energies favour large dipoles more than r²SCAN's do, so it probably exaggerates differences between layers. The slab's free faces can set its gap. The melt's height is fixed by an assumed volume for each oxide, which the added thickness mostly repeats.", "note": "This is one small glass. Its step scatters from glass to glass by 0.6 to 1.2 V, depending on the layer, so only the mean of many is a prediction. A state's shares are as the DFT code divides it among the atoms, and another division would give other shares.", "zero_of_the_shifts": "The blank only adds HfO₂ to HfO₂, which should shift nothing, yet its vacuum step lies 0.26 ± 0.05 V from that of the stack with no layer, for an unknown cause. So the zero of these shifts is unsure by about that much, and those from the blank were mostly more negative than the measured ones.", "threshold_shift_of_all_cells_V": {"mean": -0.339, "standard_error": 0.061, "cells": 121, "mean_from_the_stack_with_no_layer": -0.083}, "r2SCAN": {"vacuum_step_hafnia_less_silica_eV": -0.522, "slab_gap_eV": 0.928, "highest_filled_state_shares": {"Si": 0.0, "O": 0.95, "Hf": 0.04, "Ce": 0.0, "In": 0.0}, "lowest_empty_state_shares": {"Si": 0.0, "O": 0.03, "Hf": 0.0, "Ce": 0.96, "In": 0.0}, "threshold_shift_V": -1.006, "largest_force_left_eV_per_angstrom": 0.101, "dopants": {"Ce": {"effective_coordination_number": 5.0, "oxygen_bond_angstrom": 2.253, "share_of_its_oxygens_on_Si": 0.26, "share_of_its_oxygens_on_Hf": 0.74}, "In": {"effective_coordination_number": 4.85, "oxygen_bond_angstrom": 2.154, "share_of_its_oxygens_on_Si": 0.21, "share_of_its_oxygens_on_Hf": 0.79}}, "Si_O_Si_bridges": 43, "oxygens_on_one_Si": 10, "O_O_bonds": 0}, "structure_from_the_learned_potentials": {"cell_angstrom": [10.5, 10.5, 29.0], "elements": "Si O O O O O O O O O Si O Si O O Si Si Si O O O O Si O O O O O Si O O Si O O O Si Si O O O O O O O O Si O Si O O Si Si Si O Si Si Si Si O O Si O O Si O O O Si O O Si O O O Hf Hf Hf O O Hf Hf O O O O Hf O O O Hf O O Hf O O O Hf O O Hf Hf Hf O Hf O O O O Hf O Hf O O O Hf Hf O O O O Hf O Hf O Hf O O O O Hf O O O O O O O Hf O O O O Hf Hf O Ce O In O O O Ce O In In O Ce O O Ce O O O O O In", "tags": "1011111110001011000010010010010011111100010010001011111110001100110001112112111111112222111212121212212112212222211121222121221212221121112112221111111111111111111111", "positions_angstrom": [[6.864, 4.287, 11.522], [1.604, 3.578, 8.675], [9.063, 1.725, 9.433], [10.195, 3.761, 10.493], [7.787, 5.52, 11.975], [8.158, 9.849, 10.042], [7.099, 10.475, 12.537], [6.157, 4.565, 10.092], [5.585, 9.562, 10.588], [5.848, 6.997, 9.038], [1.526, 3.075, 7.142], [8.261, 9.441, 5.411], [9.21, 2.526, 10.797], [1.726, 1.472, 7.077], [9.986, 6.85, 11.836], [0.967, 6.863, 11.197], [8.939, 3.014, 6.057], [4.393, 4.19, 7.084], [9.164, 0.213, 7.534], [5.529, 4.785, 6.026], [3.615, 0.867, 10.389], [5.599, 0.946, 6.24], [9.341, 0.075, 5.917], [3.969, 9.251, 12.93], [7.541, 5.536, 7.596], [2.897, 3.779, 6.479], [4.081, 1.879, 12.785], [0.413, 10.182, 5.655], [8.28, 0.438, 8.855], [1.94, 7.549, 12.277], [4.138, 5.215, 8.317], [7.196, 8.347, 6.043], [1.558, 5.373, 10.853], [7.545, 8.079, 11.773], [0.661, 10.136, 10.417], [0.326, 0.228, 11.904], [1.496, 9.072, 9.479], [5.844, 4.026, 12.769], [1.435, 9.415, 7.895], [3.192, 10.084, 6.006], [8.231, 4.339, 5.354], [9.95, 1.583, 11.856], [5.116, 2.912, 7.78], [6.744, 0.899, 8.57], [8.459, 6.751, 9.719], [7.1, 5.345, 6.036], [7.702, 2.66, 7.081], [7.386, 6.855, 8.539], [3.033, 8.924, 9.968], [7.171, 6.848, 5.356], [1.275, 3.898, 10.223], [5.0, 5.68, 9.644], [2.962, 1.552, 11.695], [7.793, 2.979, 11.387], [4.241, 9.979, 9.814], [8.462, 6.82, 11.335], [7.064, 9.521, 11.217], [1.708, 10.411, 6.638], [7.702, 8.119, 7.573], [9.097, 1.572, 5.266], [5.995, 3.954, 14.445], [3.847, 6.636, 13.711], [4.488, 10.1, 8.236], [6.295, 1.896, 7.378], [0.863, 7.622, 9.77], [1.794, 0.698, 12.498], [5.653, 8.899, 6.061], [4.717, 10.113, 6.626], [10.487, 3.394, 6.568], [2.267, 2.965, 11.165], [3.064, 8.03, 13.412], [4.152, 5.825, 10.979], [4.844, 6.015, 23.734], [3.051, 2.52, 18.436], [5.921, 4.307, 19.172], [6.283, 9.518, 22.208], [8.36, 9.941, 14.174], [9.465, 3.533, 16.244], [4.403, 3.834, 14.813], [2.076, 0.824, 19.27], [10.482, 7.721, 19.707], [10.077, 9.87, 13.02], [2.338, 5.659, 16.101], [6.417, 6.017, 20.073], [2.403, 6.017, 23.683], [1.033, 2.517, 22.202], [10.095, 9.517, 23.734], [5.168, 0.768, 21.916], [2.668, 7.71, 17.664], [7.939, 2.263, 16.673], [3.83, 5.269, 19.166], [10.417, 7.767, 21.92], [0.914, 4.261, 15.711], [5.17, 7.766, 21.921], [7.507, 8.958, 17.329], [10.419, 4.268, 21.918], [9.469, 9.862, 17.491], [2.403, 2.517, 23.676], [7.735, 3.783, 18.201], [8.949, 4.266, 23.311], [6.286, 2.517, 22.212], [9.216, 5.121, 17.747], [10.095, 6.016, 23.734], [7.322, 7.724, 19.224], [5.272, 7.755, 18.503], [5.169, 4.266, 21.92], [2.444, 0.765, 21.72], [6.727, 5.324, 14.863], [1.034, 6.018, 22.208], [2.403, 9.521, 23.681], [3.697, 4.264, 23.308], [7.654, 2.52, 23.69], [7.697, 4.262, 21.727], [6.098, 1.286, 17.474], [2.082, 4.232, 19.452], [7.068, 7.065, 15.68], [7.696, 0.772, 21.727], [3.7, 10.143, 18.854], [7.696, 7.767, 21.726], [4.844, 9.516, 23.732], [3.697, 0.765, 23.306], [1.202, 2.486, 20.127], [6.283, 6.016, 22.21], [8.967, 9.067, 19.454], [3.698, 7.765, 23.309], [7.653, 9.52, 23.681], [6.364, 9.469, 20.049], [2.447, 4.268, 21.722], [1.308, 9.381, 20.07], [8.948, 7.766, 23.31], [10.097, 2.515, 23.731], [10.417, 0.766, 21.916], [10.222, 6.012, 16.045], [2.254, 8.481, 14.769], [4.844, 2.514, 23.734], [5.204, 7.628, 15.965], [8.688, 1.095, 18.272], [1.191, 7.449, 16.232], [7.654, 6.018, 23.683], [8.311, 8.078, 14.571], [6.108, 2.552, 20.093], [2.446, 7.766, 21.726], [1.034, 9.517, 22.206], [8.949, 0.766, 23.311], [9.067, 6.331, 19.449], [3.508, 8.083, 19.628], [1.82, 2.431, 15.792], [7.147, 0.828, 19.579], [0.913, 0.368, 17.692], [0.092, 9.302, 15.753], [0.696, 4.49, 18.03], [1.508, 0.368, 15.409], [6.757, 2.656, 15.027], [4.138, 6.136, 17.076], [4.098, 2.565, 16.591], [6.413, 10.085, 15.046], [5.356, 9.759, 17.03], [5.214, 4.288, 17.276], [3.846, 0.581, 15.69], [3.32, 4.811, 12.857], [7.596, 6.392, 17.452], [1.286, 6.154, 20.106], [0.037, 8.017, 17.78], [8.894, 0.653, 15.736], [1.486, 4.46, 13.79], [5.034, 0.304, 13.733]]}, "structure_after_r2SCAN": {"cell_angstrom": [10.5, 10.5, 29.0], "elements": "Si O O O O O O O O O Si O Si O O Si Si Si O O O O Si O O O O O Si O O Si O O O Si Si O O O O O O O O Si O Si O O Si Si Si O Si Si Si Si O O Si O O Si O O O Si O O Si O O O Hf Hf Hf O O Hf Hf O O O O Hf O O O Hf O O Hf O O O Hf O O Hf Hf Hf O Hf O O O O Hf O Hf O O O Hf Hf O O O O Hf O Hf O Hf O O O O Hf O O O O O O O Hf O O O O Hf Hf O Ce O In O O O Ce O In In O Ce O O Ce O O O O O In", "tags": "1011111110001011000010010010010011111100010010001011111110001100110001112112111111112222111212121212212112212222211121222121221212221121112112221111111111111111111111", "positions_angstrom": [[6.888, 4.284, 11.463], [1.604, 3.578, 8.675], [9.076, 1.714, 9.435], [10.208, 3.772, 10.484], [7.814, 5.507, 11.93], [8.184, 9.81, 9.998], [7.162, 10.502, 12.455], [6.171, 4.563, 10.042], [5.612, 9.553, 10.556], [5.848, 6.997, 9.038], [1.526, 3.075, 7.142], [8.261, 9.441, 5.411], [9.236, 2.529, 10.786], [1.726, 1.472, 7.077], [10.013, 6.842, 11.832], [0.992, 6.867, 11.19], [8.939, 3.014, 6.057], [4.393, 4.19, 7.084], [9.164, 0.213, 7.534], [5.529, 4.785, 6.026], [3.641, 0.874, 10.356], [5.599, 0.946, 6.24], [9.341, 0.075, 5.917], [4.022, 9.291, 12.824], [7.541, 5.536, 7.596], [2.897, 3.779, 6.479], [4.122, 1.9, 12.738], [0.413, 10.182, 5.655], [8.28, 0.438, 8.855], [1.988, 7.544, 12.255], [4.138, 5.215, 8.317], [7.196, 8.347, 6.043], [1.581, 5.387, 10.812], [7.554, 8.068, 11.752], [0.704, 10.201, 10.351], [0.371, 0.248, 11.846], [1.515, 9.082, 9.469], [5.861, 4.024, 12.692], [1.435, 9.415, 7.895], [3.192, 10.084, 6.006], [8.231, 4.339, 5.354], [9.992, 1.605, 11.853], [5.116, 2.912, 7.78], [6.744, 0.899, 8.57], [8.477, 6.753, 9.702], [7.1, 5.345, 6.036], [7.702, 2.66, 7.081], [7.386, 6.855, 8.539], [3.048, 8.917, 9.966], [7.171, 6.848, 5.356], [1.287, 3.91, 10.217], [5.014, 5.679, 9.622], [2.999, 1.57, 11.659], [7.808, 2.971, 11.349], [4.257, 9.97, 9.81], [8.491, 6.819, 11.32], [7.093, 9.507, 11.173], [1.708, 10.411, 6.638], [7.702, 8.119, 7.573], [9.097, 1.572, 5.266], [6.054, 3.946, 14.351], [3.954, 6.658, 13.622], [4.488, 10.1, 8.236], [6.295, 1.896, 7.378], [0.864, 7.647, 9.778], [1.833, 0.712, 12.456], [5.653, 8.899, 6.061], [4.717, 10.113, 6.626], [10.487, 3.394, 6.568], [2.291, 2.976, 11.139], [3.166, 8.044, 13.326], [4.163, 5.826, 10.949], [5.026, 6.008, 23.574], [3.193, 2.499, 18.303], [6.02, 4.297, 19.045], [6.465, 9.511, 22.047], [8.446, 9.906, 14.077], [9.541, 3.519, 16.086], [4.463, 3.862, 14.736], [2.233, 0.8, 19.145], [10.617, 7.726, 19.567], [10.119, 9.818, 12.886], [2.409, 5.629, 15.945], [6.552, 6.01, 19.912], [2.584, 6.01, 23.522], [1.214, 2.51, 22.042], [10.277, 9.51, 23.574], [5.35, 0.761, 21.756], [2.795, 7.652, 17.503], [8.024, 2.255, 16.543], [3.952, 5.25, 19.004], [10.599, 7.76, 21.759], [0.966, 4.232, 15.575], [5.351, 7.759, 21.76], [7.643, 8.95, 17.178], [10.6, 4.261, 21.758], [9.589, 9.874, 17.358], [2.584, 2.51, 23.515], [7.823, 3.77, 18.049], [9.13, 4.258, 23.151], [6.468, 2.51, 22.052], [9.312, 5.093, 17.628], [10.277, 6.009, 23.573], [7.461, 7.709, 19.079], [5.414, 7.733, 18.337], [5.35, 4.258, 21.759], [2.626, 0.757, 21.56], [6.834, 5.29, 14.759], [1.215, 6.01, 22.048], [2.584, 9.513, 23.52], [3.878, 4.257, 23.148], [7.835, 2.512, 23.53], [7.878, 4.255, 21.567], [6.211, 1.262, 17.339], [2.199, 4.217, 19.301], [7.191, 7.047, 15.55], [7.878, 0.765, 21.567], [3.825, 10.092, 18.668], [7.877, 7.759, 21.566], [5.025, 9.509, 23.571], [3.878, 0.758, 23.145], [1.345, 2.466, 19.967], [6.464, 6.008, 22.049], [9.112, 9.073, 19.308], [3.879, 7.758, 23.149], [7.835, 9.513, 23.52], [6.496, 9.454, 19.874], [2.628, 4.261, 21.561], [1.475, 9.372, 19.908], [9.129, 7.759, 23.15], [10.278, 2.508, 23.571], [10.599, 0.759, 21.756], [10.304, 6.005, 15.944], [2.375, 8.492, 14.692], [5.026, 2.507, 23.574], [5.326, 7.604, 15.817], [8.821, 1.111, 18.127], [1.282, 7.426, 16.098], [7.835, 6.011, 23.522], [8.458, 8.043, 14.457], [6.235, 2.543, 19.94], [2.627, 7.759, 21.565], [1.215, 9.51, 22.046], [9.13, 0.759, 23.15], [9.218, 6.336, 19.293], [3.633, 7.992, 19.463], [1.924, 2.437, 15.651], [7.277, 0.822, 19.437], [1.063, 0.373, 17.542], [0.201, 9.325, 15.607], [0.798, 4.451, 17.89], [1.662, 0.35, 15.312], [6.789, 2.615, 14.901], [4.249, 6.08, 16.866], [4.225, 2.539, 16.476], [6.5, 10.014, 14.92], [5.473, 9.712, 16.926], [5.345, 4.26, 17.136], [3.946, 0.572, 15.574], [3.36, 4.821, 12.808], [7.715, 6.381, 17.318], [1.453, 6.166, 19.926], [0.195, 8.057, 17.644], [8.974, 0.638, 15.611], [1.48, 4.465, 13.649], [5.144, 0.325, 13.63]]}, "run_times": ["melt and quench of 2 cells with the learned potential PET-MAD, 64 runs (166 atoms): 2,064 to 6,425 s each on 4 vCPUs (AMD EPYC, Intel Xeon).", "r²SCAN relaxation, 127 runs (166 atoms): 439 to 4,465 s each on 16 vCPUs (AMD EPYC, Intel Xeon).", "HSE06 single point, 4 runs (166 atoms): 802 to 1,595 s each on 16 vCPUs (AMD EPYC, Intel Xeon).", "r²SCAN relaxation, with no result as it passed its time limit: 21,604 s on 16 vCPUs (AMD EPYC)."]}